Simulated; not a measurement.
{"material": "K(110) on Ta₂C(01−12) (anti-CdI₂ structure)", "family": "metal films on conducting carbides and nitrides", "design": {"metal": "K(110)", "substrate": "Ta2C(01-12)"}, "interface": "K(110) on Ta₂C(01−12) (anti-CdI₂ structure)", "metal_structure": "bcc", "model": "A clean film on a clean face, at 0 K. It is strained to a common cell with at least six of its atoms to a layer, and never to a smaller one or a multiple of that, even where the two lattices match, so it usually meets the face at many different sites. The work of adhesion is the work to part them, or twice the metal's surface energy if that is less. The contact angle follows from it by the Young–Dupré equation.", "method": "r²SCAN+rVV10 with PAW at 450 eV, in the DFT code. The learned potential PET-MAD searched for the face's reconstruction and the film's placing, and DFT relaxed the lowest that it found, with the ceramic's lower half held and the film's outer layers rigid. There is no dipole correction. Each material's crystal and surface energy, and an insulator's band edges, were calculated once beforehand, and aren't among this design's timed runs.", "check_against_measurements": {"summary": "The work of adhesion was compared with published wetting, mostly read at second hand (Samsonov 1980, Xiao 1996, Nicholas 1998, Frage 2002, and others). Nearly all is of liquid drops, whose works were divided by 0.78, the median ratio of the liquids' measured tensions to the calculated surface energies. Only six pairs on these crystals were scored, too few for a verdict. Changes between Ag, Cu, Co and Ni on TiN were 0.89 J/m² off, against 1.68 for predicting none. The one change of substrate was 2.7 J/m² off, against a single doubtful angle for Co on ZrN, so the least change is supported only for a change of metal. On TiN and TiC, Ag, Cu, Co and Sn came out 0.5 to 1.2 J/m² too high. Pairs that reacted in the laboratory or were disputed were left out, though some are allowed here, such as Co on TiC. The angle was not scored, and the height is unchecked. Those six are all on the rock salt structure. Two that were found later, Cu on Mo₂C and Ag on Ti₂SnC, were missed by 0.1 and 0.2 J/m². The second was calculated to wet fully, so its value is just twice silver's surface energy. The other structures are unchecked, as are films of Sb, Bi and compounds.", "properties": {"work of adhesion": {"bar": "missed, with an error in a change of 1.30 J/m² where at most 0.45 was allowed, on 4 independent changes where 8 were needed", "least_change_taken_as_resolved": "1.5 J/m²"}}}, "known_limit": "The work to part is the strained film's, while the metal's surface energy is the unstrained one. The contact angle, the cap on the work of adhesion and any interface energy therefore mix the two, and may be biased where the strain changes the film's area by over 5%, as it does in this cell. The size of that bias wasn't calculated.", "work_of_adhesion_J_per_m2": 0.26, "work_to_part_J_per_m2": 0.95, "work_to_part_before_sides_relax_J_per_m2": 0.98, "work_to_part_by_PET_MAD_J_per_m2": 0.77, "given_back_as_sides_relax_J_per_m2": {"film": 0.02, "ceramic": 0.01}, "contact_angle_degrees": 0, "metal_surface_energy_J_per_m2": 0.13, "ceramic_surface_energy_mean_of_both_faces_J_per_m2": 3.46, "first_layer_above_highest_ceramic_atom_angstrom": 2.6, "first_layer_to_nearest_ceramic_atom": {"K–Ta": {"least_angstrom": 3.37, "mean_angstrom": 3.49, "film_atoms": 6, "film_atoms_near_the_least": 6, "near_means_within_angstrom": 0.35}, "K–C": {"least_angstrom": 3.0, "mean_angstrom": 3.66, "film_atoms": 6, "film_atoms_near_the_least": 3, "near_means_within_angstrom": 0.35}}, "in_the_top_angstrom_of_a_cell_of_the_bare_face": "2 Ta and 1 C", "area_angstrom2": 113.2, "film_principal_strains": [-0.0246, -0.027], "angle_as_laid_between_film_shortest_in_plane_bond_and_face_shortest_repeat_degrees": 54.7, "k_mesh": [4, 2, 1], "crystals": ["Ta₂C is indexed in P-3m1, with a = 3.103 Å, c = 4.933 Å, as DFT relaxed it. It started from the Crystallography Open Database's entry 8101059, which PET-MAD relaxed first."], "structure_relaxed_by_PET_MAD": {"cell_angstrom": [[0.0, 7.295, 0.0], [-15.514, 0.0, 0.0], [0.0, 0.0, 32.847]], "elements": ["Ta", "Ta", "Ta", "Ta", "Ta", "C", "C", "C", "C", "C", "Ta", "Ta", "Ta", "Ta", "Ta", "Ta", "Ta", "Ta", "Ta", "Ta", "C", "C", "C", "C", "C", "Ta", "Ta", "Ta", "Ta", "Ta", "Ta", "Ta", "Ta", "Ta", "Ta", "C", "C", "C", "C", "C", "Ta", "Ta", "Ta", "Ta", "Ta", "Ta", "Ta", "Ta", "Ta", "Ta", "C", "C", "C", "C", "C", "Ta", "Ta", "Ta", "Ta", "Ta", "Ta", "Ta", "Ta", "Ta", "Ta", "C", "C", "C", "C", "C", "Ta", "Ta", "Ta", "Ta", "Ta", "K", "K", "K", "K", "K", "K", "K", "K", "K", "K", "K", "K", "K", "K", "K", "K", "K", "K", "K", "K", "K", "K", "K", "K"], "positions_angstrom": [[-10.859, 5.422, 5.5], [-7.756, 5.422, 5.5], [-4.653, 5.422, 5.5], [-1.55, 5.422, 5.5], [-13.961, 5.422, 5.5], [-12.41, 3.929, 5.597], [-9.307, 3.929, 5.597], [-6.204, 3.929, 5.597], [-3.102, 3.929, 5.597], [-15.513, 3.929, 5.597], [-10.858, 2.494, 6.101], [-7.756, 2.494, 6.101], [-4.653, 2.494, 6.101], [-1.55, 2.494, 6.101], [-13.961, 2.494, 6.101], [-12.411, 0.162, 7.158], [-9.308, 0.162, 7.158], [-6.205, 0.162, 7.158], [-3.102, 0.162, 7.158], [-15.513, 0.162, 7.158], [-10.859, 5.945, 7.527], [-7.756, 5.945, 7.527], [-4.653, 5.945, 7.527], [-1.551, 5.945, 7.527], [-13.962, 5.945, 7.527], [-12.41, 4.449, 7.847], [-9.308, 4.449, 7.847], [-6.205, 4.449, 7.847], [-3.102, 4.449, 7.847], [-15.513, 4.449, 7.847], [-10.86, 2.131, 8.99], [-7.757, 2.131, 8.99], [-4.654, 2.131, 8.99], [-1.551, 2.131, 8.99], [-13.963, 2.131, 8.99], [-12.411, 0.624, 9.308], [-9.308, 0.624, 9.308], [-6.206, 0.624, 9.308], [-3.103, 0.624, 9.308], [0.0, 0.624, 9.308], [-10.859, 6.43, 9.653], [-7.756, 6.43, 9.65], [-4.655, 6.431, 9.654], [-1.55, 6.43, 9.652], [-13.964, 6.43, 9.652], [-12.41, 4.084, 10.774], [-9.307, 4.086, 10.778], [-6.208, 4.087, 10.778], [-3.103, 4.084, 10.772], [-15.513, 4.087, 10.78], [-10.857, 2.605, 11.109], [-7.756, 2.606, 11.12], [-4.656, 2.606, 11.11], [-1.549, 2.606, 11.116], [-13.963, 2.606, 11.118], [-12.414, 1.094, 11.486], [-9.305, 1.096, 11.487], [-6.212, 1.098, 11.491], [-3.103, 1.094, 11.485], [-15.515, 1.101, 11.491], [-10.856, 6.075, 12.544], [-7.757, 6.059, 12.53], [-4.654, 6.073, 12.538], [-1.552, 6.065, 12.532], [-13.96, 6.062, 12.532], [-12.403, 4.66, 13.001], [-9.32, 4.661, 13.002], [-6.196, 4.661, 13.003], [-3.11, 4.66, 12.999], [-15.516, 4.662, 13.007], [-10.86, 3.144, 13.118], [-7.756, 3.188, 13.13], [-4.65, 3.146, 13.119], [-1.56, 3.167, 13.123], [-13.955, 3.172, 13.126], [-5.488, 4.76, 16.047], [-8.0, 8.035, 15.435], [-10.264, 4.712, 16.082], [-12.883, 8.024, 15.517], [-15.592, 4.734, 16.057], [-2.788, 8.029, 15.504], [-2.752, 5.208, 19.854], [-5.368, 8.821, 19.575], [-7.899, 5.22, 19.933], [-10.444, 8.816, 19.651], [-13.035, 5.206, 19.863], [-15.639, 8.816, 19.6], [-5.332, 5.249, 23.598], [-7.917, 8.896, 23.598], [-10.503, 5.249, 23.598], [-13.089, 8.896, 23.598], [-15.674, 5.249, 23.598], [-2.746, 8.896, 23.598], [-2.746, 5.249, 27.347], [-5.332, 8.896, 27.347], [-7.917, 5.249, 27.347], [-10.503, 8.896, 27.347], [-13.089, 5.249, 27.347], [-15.674, 8.896, 27.347]]}, "structure_relaxed_by_DFT": {"cell_angstrom": [[0.0, 7.295, 0.0], [-15.514, 0.0, 0.0], [0.0, 0.0, 32.847]], "elements": ["Ta", "Ta", "Ta", "Ta", "Ta", "C", "C", "C", "C", "C", "Ta", "Ta", "Ta", "Ta", "Ta", "Ta", "Ta", "Ta", "Ta", "Ta", "C", "C", "C", "C", "C", "Ta", "Ta", "Ta", "Ta", "Ta", "Ta", "Ta", "Ta", "Ta", "Ta", "C", "C", "C", "C", "C", "Ta", "Ta", "Ta", "Ta", "Ta", "Ta", "Ta", "Ta", "Ta", "Ta", "C", "C", "C", "C", "C", "Ta", "Ta", "Ta", "Ta", "Ta", "Ta", "Ta", "Ta", "Ta", "Ta", "C", "C", "C", "C", "C", "Ta", "Ta", "Ta", "Ta", "Ta", "K", "K", "K", "K", "K", "K", "K", "K", "K", "K", "K", "K", "K", "K", "K", "K", "K", "K", "K", "K", "K", "K", "K", "K"], "positions_angstrom": [[-10.859, 5.422, 5.5], [-7.756, 5.422, 5.5], [-4.653, 5.422, 5.5], [-1.55, 5.422, 5.5], [-13.961, 5.422, 5.5], [-12.41, 3.929, 5.597], [-9.307, 3.929, 5.597], [-6.204, 3.929, 5.597], [-3.102, 3.929, 5.597], [-15.513, 3.929, 5.597], [-10.858, 2.494, 6.101], [-7.756, 2.494, 6.101], [-4.653, 2.494, 6.101], [-1.55, 2.494, 6.101], [-13.961, 2.494, 6.101], [-12.411, 0.162, 7.158], [-9.308, 0.162, 7.158], [-6.205, 0.162, 7.158], [-3.102, 0.162, 7.158], [-15.513, 0.162, 7.158], [-10.859, 5.945, 7.527], [-7.756, 5.945, 7.527], [-4.653, 5.945, 7.527], [-1.551, 5.945, 7.527], [-13.962, 5.945, 7.527], [-12.41, 4.449, 7.847], [-9.308, 4.449, 7.847], [-6.205, 4.449, 7.847], [-3.102, 4.449, 7.847], [-15.513, 4.449, 7.847], [-10.86, 2.131, 8.99], [-7.757, 2.131, 8.99], [-4.654, 2.131, 8.99], [-1.551, 2.131, 8.99], [-13.963, 2.131, 8.99], [-12.411, 0.624, 9.308], [-9.308, 0.624, 9.308], [-6.206, 0.624, 9.308], [-3.103, 0.624, 9.308], [0.0, 0.624, 9.308], [-10.859, 6.418, 9.62], [-7.757, 6.419, 9.618], [-4.654, 6.417, 9.62], [-1.551, 6.418, 9.618], [-13.962, 6.418, 9.618], [-12.41, 4.096, 10.754], [-9.309, 4.097, 10.762], [-6.202, 4.097, 10.764], [-3.102, 4.096, 10.753], [-15.513, 4.096, 10.766], [-10.859, 2.601, 11.078], [-7.756, 2.604, 11.089], [-4.652, 2.601, 11.08], [-1.552, 2.602, 11.085], [-13.961, 2.602, 11.087], [-12.411, 1.099, 11.466], [-9.304, 1.101, 11.466], [-6.207, 1.101, 11.464], [-3.102, 1.098, 11.466], [-15.513, 1.101, 11.463], [-10.858, 6.065, 12.495], [-7.755, 6.057, 12.479], [-4.652, 6.064, 12.495], [-1.549, 6.059, 12.486], [-13.96, 6.058, 12.485], [-12.403, 4.637, 13.007], [-9.314, 4.642, 13.022], [-6.197, 4.642, 13.025], [-3.104, 4.638, 13.005], [-15.512, 4.642, 13.029], [-10.858, 3.128, 13.118], [-7.757, 3.174, 13.136], [-4.649, 3.135, 13.121], [-1.556, 3.154, 13.127], [-13.955, 3.158, 13.13], [-5.482, 4.739, 16.025], [-7.94, 8.032, 15.456], [-10.306, 4.708, 16.039], [-12.881, 7.994, 15.441], [-15.599, 4.775, 16.027], [-2.803, 7.994, 15.434], [-2.74, 5.177, 19.846], [-5.326, 8.801, 19.526], [-7.903, 5.2, 19.918], [-10.482, 8.796, 19.567], [-13.052, 5.178, 19.861], [-15.646, 8.787, 19.501], [-5.328, 5.247, 23.61], [-7.914, 8.894, 23.61], [-10.5, 5.247, 23.61], [-13.086, 8.894, 23.61], [-15.671, 5.247, 23.61], [-2.743, 8.894, 23.61], [-2.743, 5.247, 27.359], [-5.328, 8.894, 27.359], [-7.914, 5.247, 27.359], [-10.5, 8.894, 27.359], [-13.086, 5.247, 27.359], [-15.671, 8.894, 27.359]]}, "work_of_adhesion_is_capped": "The calculated work to part is larger than the metal's own work of cohesion, so the work of adhesion is the latter. The work to part is the interface's, and a margin of under about 0.1 J/m² doesn't settle which would break first.", "run_times": ["search of a film's placings with PET-MAD (99 atoms): 69 s on 16 vCPUs (AMD EPYC).", "r²SCAN+rVV10 relaxation of a slab, 5 runs (24 to 99 atoms): 49 to 169 s each on 16 vCPUs (AMD EPYC, Intel Xeon)."]}